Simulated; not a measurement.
{"material": "amorphous Hf₀.₆Si₀.₄O₁.₄₅N₀.₃₆ on GaN", "family": "amorphous insulators on GaN and silicon carbide", "design": {"channel": "GaN", "host": "Hf", "guest": "Si", "share": 0.4, "nitrogen": 0.2}, "what": "one periodic stack of amorphous Hf₀.₆Si₀.₄O₁.₄₅N₀.₃₆ and GaN(0001), with two interfaces", "formula": "Ga120Hf24H18N136O65Si16", "method": "Quenched from the melt with the learned potential PET-MAD, and partly relaxed in r²SCAN with the channel's inner planes held. The barriers use this stack's line-up, HSE06 edges for the channel, and dielectric-dependent PBE0 edges for the vibrating glass. The channel is two mirrored halves, whose backs are capped with hydrogen and face each other across a gap.", "check_against_measurements": {"summary": "Barriers for holes were compared with 18 photoemission values from three groups, mostly of simple oxides on GaN. A change of insulator within one group's values was 0.63 eV off, against 1.03 eV for predicting no change, but among the metal oxides alone it was hardly better than predicting no change. Barriers for electrons failed the same check (1.6 eV off, no better than no change), and oxynitrides, the interface's own dipole and the other properties are unchecked.", "properties": {"barrier for holes": {"bar": "missed, with an error in a change of 0.63 eV, where 0.5 was allowed and predicting no change gives 1.03", "least_change_taken_as_resolved": "0.65 eV"}}, "failed": {"barrier for electrons": "an error in a change of 1.63 eV, against a bar of 0.50 and 1.60 for predicting no change"}}, "known_limit": "Against 12 measured cases on GaN and SiC, ten of this method's conduction edges were within about 0.8 eV, as often high as low. MgO's was about 3 eV too low, and that of an oxide of Al and Ti 1.5 eV too high. So a change in the barrier for electrons between insulators was no better than predicting none.", "caveats": ["By our own rule, a cell is partly crystallised if its cations' strongest Bragg peak is over half a perfect crystal's. Glassy ones have 0.15 to 0.4 of it, and some lie between.", "The hybrid's gaps of these glasses can miss those of real films by about 2 eV either way. Silica's is 9.9 eV against a measured 8.9 (Afanas'ev and Stesmans, 2000), and MgO's barriers on GaN are 2.3 eV for holes and 0.1 for electrons, against a measured 1.2 and 2.8 (Supardan and colleagues, 2019)."], "against_photoemission": "This very pair wasn't compared. In the check's HfO₂ on GaN, the barrier for holes is 0.31 eV above the median of 2 series of measurements (whose values span 1.3 eV). Nitrogen moves the valence edge, and this design may miss by another amount.", "quench_ps": 13.8, "partly_crystallised": false, "strongest_bragg_peak_of_the_cations": 0.164, "barriers_ev": {"electrons": 2.532, "holes": 0.049}, "r2scan_gap_at_one_k_point_ev": 1.576, "largest_force_left_ev_angstrom": 0.068, "structure_from_learned_potential": {"lattice_angstrom": [[9.567, 5.524, 0.0], [-9.567, 5.524, 0.0], [0.0, 0.0, 46.128]], "sites_fractional": [["Ga", 0.9777, 0.4875, 0.6061], ["Ga", 0.1614, 0.8331, 0.608], ["Ga", 0.997, 0.0039, 0.6065], ["Ga", 0.1631, 0.3377, 0.6074], ["Ga", 0.3224, 0.6601, 0.6072], ["Ga", 0.3346, 0.1676, 0.6076], ["Ga", 0.4946, 0.5019, 0.6117], ["Ga", 0.6563, 0.8441, 0.6091], ["Ga", 0.5008, 0.99, 0.6054], ["Ga", 0.664, 0.3333, 0.6098], ["Ga", 0.8345, 0.6681, 0.6086], ["Ga", 0.8332, 0.1928, 0.6084], ["N", 0.1532, 0.66, 0.5959], ["N", 0.3347, 0.9987, 0.5949], ["N", 0.1643, 0.1677, 0.5954], ["N", 0.3331, 0.5001, 0.5942], ["N", 0.4867, 0.822, 0.591], ["N", 0.4979, 0.3382, 0.5952], ["N", 0.6646, 0.6749, 0.5989], ["N", 0.8308, 0.0116, 0.5983], ["N", 0.6564, 0.1631, 0.5944], ["N", 0.8204, 0.5017, 0.5915], ["N", 0.9965, 0.8388, 0.5945], ["N", 0.0015, 0.3354, 0.5914], ["Ga", 0.1649, 0.6654, 0.5523], ["Ga", 0.3339, 0.0001, 0.5519], ["Ga", 0.1669, 0.1675, 0.5519], ["Ga", 0.3343, 0.5003, 0.552], ["Ga", 0.4982, 0.8316, 0.5502], ["Ga", 0.501, 0.3351, 0.5527], ["Ga", 0.6659, 0.6668, 0.5535], ["Ga", 0.8327, 0.0018, 0.5526], ["Ga", 0.6656, 0.1672, 0.5517], ["Ga", 0.8314, 0.4997, 0.5508], ["Ga", 0.9992, 0.8332, 0.5517], ["Ga", 0.0005, 0.3335, 0.5505], ["N", 0.0, 0.5, 0.5381], ["N", 0.1667, 0.8333, 0.5381], ["N", 0.0, 0.0, 0.5381], ["N", 0.1667, 0.3333, 0.5381], ["N", 0.3333, 0.6667, 0.5381], ["N", 0.3333, 0.1667, 0.5381], ["N", 0.5, 0.5, 0.5381], ["N", 0.6667, 0.8333, 0.5381], ["N", 0.5, 0.0, 0.5381], ["N", 0.6667, 0.3333, 0.5381], ["N", 0.8333, 0.6667, 0.5381], ["N", 0.8333, 0.1667, 0.5381], ["Ga", 0.0, 0.5, 0.4957], ["Ga", 0.1667, 0.8333, 0.4957], ["Ga", 0.0, 0.0, 0.4957], ["Ga", 0.1667, 0.3333, 0.4957], ["Ga", 0.3333, 0.6667, 0.4957], ["Ga", 0.3333, 0.1667, 0.4957], ["Ga", 0.5, 0.5, 0.4957], ["Ga", 0.6667, 0.8333, 0.4957], ["Ga", 0.5, 0.0, 0.4957], ["Ga", 0.6667, 0.3333, 0.4957], ["Ga", 0.8333, 0.6667, 0.4957], ["Ga", 0.8333, 0.1667, 0.4957], ["N", 0.1667, 0.6667, 0.4818], ["N", 0.3333, 1.0, 0.4818], ["N", 0.1667, 0.1667, 0.4818], ["N", 0.3333, 0.5, 0.4818], ["N", 0.5, 0.8333, 0.4818], ["N", 0.5, 0.3333, 0.4818], ["N", 0.6667, 0.6667, 0.4818], ["N", 0.8333, 1.0, 0.4818], ["N", 0.6667, 0.1667, 0.4818], ["N", 0.8333, 0.5, 0.4818], ["N", 0.0, 0.8333, 0.4818], ["N", 1.0, 0.3333, 0.4818], ["Ga", 0.1667, 0.6667, 0.4393], ["Ga", 0.3333, 1.0, 0.4393], ["Ga", 0.1667, 0.1667, 0.4393], ["Ga", 0.3333, 0.5, 0.4393], ["Ga", 0.5, 0.8333, 0.4393], ["Ga", 0.5, 0.3333, 0.4393], ["Ga", 0.6667, 0.6667, 0.4393], ["Ga", 0.8333, 1.0, 0.4393], ["Ga", 0.6667, 0.1667, 0.4393], ["Ga", 0.8333, 0.5, 0.4393], ["Ga", 0.0, 0.8333, 0.4393], ["Ga", 1.0, 0.3333, 0.4393], ["N", 0.0, 0.5, 0.4255], ["N", 0.1667, 0.8333, 0.4255], ["N", 0.0, 0.0, 0.4255], ["N", 0.1667, 0.3333, 0.4255], ["N", 0.3333, 0.6667, 0.4255], ["N", 0.3333, 0.1667, 0.4255], ["N", 0.5, 0.5, 0.4255], ["N", 0.6667, 0.8333, 0.4255], ["N", 0.5, 0.0, 0.4255], ["N", 0.6667, 0.3333, 0.4255], ["N", 0.8333, 0.6667, 0.4255], ["N", 0.8333, 0.1667, 0.4255], ["Ga", 0.0, 0.5, 0.383], ["Ga", 0.1667, 0.8333, 0.383], ["Ga", 0.0, 0.0, 0.383], ["Ga", 0.1667, 0.3333, 0.383], ["Ga", 0.3333, 0.6667, 0.383], ["Ga", 0.3333, 0.1667, 0.383], ["Ga", 0.5, 0.5, 0.383], ["Ga", 0.6667, 0.8333, 0.383], ["Ga", 0.5, 0.0, 0.383], ["Ga", 0.6667, 0.3333, 0.383], ["Ga", 0.8333, 0.6667, 0.383], ["Ga", 0.8333, 0.1667, 0.383], ["N", 0.1667, 0.6667, 0.3692], ["N", 0.3333, 1.0, 0.3692], ["N", 0.1667, 0.1667, 0.3692], ["N", 0.3333, 0.5, 0.3692], ["N", 0.5, 0.8333, 0.3692], ["N", 0.5, 0.3333, 0.3692], ["N", 0.6667, 0.6667, 0.3692], ["N", 0.8333, 1.0, 0.3692], ["N", 0.6667, 0.1667, 0.3692], ["N", 0.8333, 0.5, 0.3692], ["N", 0.0, 0.8333, 0.3692], ["N", 1.0, 0.3333, 0.3692], ["H", 0.3333, 1.0, 0.3471], ["H", 0.1667, 0.1667, 0.3471], ["H", 0.3333, 0.5, 0.3471], ["H", 0.5, 0.8333, 0.3471], ["H", 0.6667, 0.6667, 0.3471], ["H", 0.6667, 0.1667, 0.3471], ["H", 0.8333, 0.5, 0.3471], ["H", 0.0, 0.8333, 0.3471], ["H", 1.0, 0.3333, 0.3471], ["Ga", 0.9994, 0.4965, 0.9997], ["Ga", 0.1666, 0.8334, 0.9996], ["Ga", 0.003, 0.9985, 1.0], ["Ga", 0.1684, 0.3344, 0.004], ["Ga", 0.3404, 0.669, 0.0011], ["Ga", 0.3362, 0.1645, 0.9993], ["Ga", 0.5007, 0.4972, 0.0007], ["Ga", 0.669, 0.8351, 0.9993], ["Ga", 0.5026, 0.9986, 0.0025], ["Ga", 0.6675, 0.3341, 0.0012], ["Ga", 0.8398, 0.6713, 0.9968], ["Ga", 0.8316, 0.1621, 0.9999], ["N", 0.1679, 0.6643, 0.0121], ["N", 0.3343, 0.9989, 0.0139], ["N", 0.1728, 0.1698, 0.0132], ["N", 0.3345, 0.4983, 0.0148], ["N", 0.5037, 0.8341, 0.0154], ["N", 0.5006, 0.3317, 0.0138], ["N", 0.6681, 0.6658, 0.0119], ["N", 0.8379, 0.0005, 0.0142], ["N", 0.6668, 0.1679, 0.015], ["N", 0.8354, 0.5023, 0.0131], ["N", 0.0024, 0.832, 0.0147], ["N", 0.0004, 0.3304, 0.0139], ["Ga", 0.1668, 0.6667, 0.0557], ["Ga", 0.3332, 0.9996, 0.0564], ["Ga", 0.1673, 0.1659, 0.0564], ["Ga", 0.3341, 0.5002, 0.0572], ["Ga", 0.5012, 0.8336, 0.057], ["Ga", 0.5001, 0.3328, 0.0564], ["Ga", 0.6681, 0.6674, 0.0553], ["Ga", 0.834, 0.0001, 0.0562], ["Ga", 0.6668, 0.167, 0.0568], ["Ga", 0.8338, 0.5014, 0.0558], ["Ga", 1.0, 0.8326, 0.0562], ["Ga", 0.999, 0.3327, 0.0567], ["N", 0.0, 0.5, 0.0702], ["N", 0.1667, 0.8333, 0.0702], ["N", 0.0, 0.0, 0.0702], ["N", 0.1667, 0.3333, 0.0702], ["N", 0.3333, 0.6667, 0.0702], ["N", 0.3333, 0.1667, 0.0702], ["N", 0.5, 0.5, 0.0702], ["N", 0.6667, 0.8333, 0.0702], ["N", 0.5, 0.0, 0.0702], ["N", 0.6667, 0.3333, 0.0702], ["N", 0.8333, 0.6667, 0.0702], ["N", 0.8333, 0.1667, 0.0702], ["Ga", 0.0, 0.5, 0.1126], ["Ga", 0.1667, 0.8333, 0.1126], ["Ga", 0.0, 0.0, 0.1126], ["Ga", 0.1667, 0.3333, 0.1126], ["Ga", 0.3333, 0.6667, 0.1126], ["Ga", 0.3333, 0.1667, 0.1126], ["Ga", 0.5, 0.5, 0.1126], ["Ga", 0.6667, 0.8333, 0.1126], ["Ga", 0.5, 0.0, 0.1126], ["Ga", 0.6667, 0.3333, 0.1126], ["Ga", 0.8333, 0.6667, 0.1126], ["Ga", 0.8333, 0.1667, 0.1126], ["N", 0.1667, 0.6667, 0.1265], ["N", 0.3333, 1.0, 0.1265], ["N", 0.1667, 0.1667, 0.1265], ["N", 0.3333, 0.5, 0.1265], ["N", 0.5, 0.8333, 0.1265], ["N", 0.5, 0.3333, 0.1265], ["N", 0.6667, 0.6667, 0.1265], ["N", 0.8333, 1.0, 0.1265], ["N", 0.6667, 0.1667, 0.1265], ["N", 0.8333, 0.5, 0.1265], ["N", 0.0, 0.8333, 0.1265], ["N", 1.0, 0.3333, 0.1265], ["Ga", 0.1667, 0.6667, 0.1689], ["Ga", 0.3333, 1.0, 0.1689], ["Ga", 0.1667, 0.1667, 0.1689], ["Ga", 0.3333, 0.5, 0.1689], ["Ga", 0.5, 0.8333, 0.1689], ["Ga", 0.5, 0.3333, 0.1689], ["Ga", 0.6667, 0.6667, 0.1689], ["Ga", 0.8333, 1.0, 0.1689], ["Ga", 0.6667, 0.1667, 0.1689], ["Ga", 0.8333, 0.5, 0.1689], ["Ga", 0.0, 0.8333, 0.1689], ["Ga", 1.0, 0.3333, 0.1689], ["N", 0.0, 0.5, 0.1828], ["N", 0.1667, 0.8333, 0.1828], ["N", 0.0, 0.0, 0.1828], ["N", 0.1667, 0.3333, 0.1828], ["N", 0.3333, 0.6667, 0.1828], ["N", 0.3333, 0.1667, 0.1828], ["N", 0.5, 0.5, 0.1828], ["N", 0.6667, 0.8333, 0.1828], ["N", 0.5, 0.0, 0.1828], ["N", 0.6667, 0.3333, 0.1828], ["N", 0.8333, 0.6667, 0.1828], ["N", 0.8333, 0.1667, 0.1828], ["Ga", 0.0, 0.5, 0.2252], ["Ga", 0.1667, 0.8333, 0.2252], ["Ga", 0.0, 0.0, 0.2252], ["Ga", 0.1667, 0.3333, 0.2252], ["Ga", 0.3333, 0.6667, 0.2252], ["Ga", 0.3333, 0.1667, 0.2252], ["Ga", 0.5, 0.5, 0.2252], ["Ga", 0.6667, 0.8333, 0.2252], ["Ga", 0.5, 0.0, 0.2252], ["Ga", 0.6667, 0.3333, 0.2252], ["Ga", 0.8333, 0.6667, 0.2252], ["Ga", 0.8333, 0.1667, 0.2252], ["N", 0.1667, 0.6667, 0.2391], ["N", 0.3333, 1.0, 0.2391], ["N", 0.1667, 0.1667, 0.2391], ["N", 0.3333, 0.5, 0.2391], ["N", 0.5, 0.8333, 0.2391], ["N", 0.5, 0.3333, 0.2391], ["N", 0.6667, 0.6667, 0.2391], ["N", 0.8333, 1.0, 0.2391], ["N", 0.6667, 0.1667, 0.2391], ["N", 0.8333, 0.5, 0.2391], ["N", 0.0, 0.8333, 0.2391], ["N", 1.0, 0.3333, 0.2391], ["H", 0.3333, 1.0, 0.2612], ["H", 0.1667, 0.1667, 0.2612], ["H", 0.3333, 0.5, 0.2612], ["H", 0.5, 0.8333, 0.2612], ["H", 0.6667, 0.6667, 0.2612], ["H", 0.6667, 0.1667, 0.2612], ["H", 0.8333, 0.5, 0.2612], ["H", 0.0, 0.8333, 0.2612], ["H", 1.0, 0.3333, 0.2612], ["Hf", 0.0148, 0.8604, 0.9349], ["Si", 0.8716, 0.7277, 0.8639], ["N", 0.5347, 0.9537, 0.8524], ["N", 0.2154, 0.9514, 0.813], ["Hf", 0.3571, 0.9973, 0.9367], ["Si", 0.995, 0.1797, 0.7419], ["O", 0.754, 0.2983, 0.8557], ["N", 0.3798, 0.7726, 0.8141], ["O", 0.3962, 0.665, 0.9642], ["Hf", 0.0323, 0.9732, 0.7988], ["N", 0.6797, 0.9536, 0.7986], ["Si", 0.6637, 0.0005, 0.9477], ["O", 0.169, 0.7591, 0.6961], ["N", 0.8441, 0.3423, 0.9128], ["N", 0.9928, 0.8746, 0.8467], ["O", 0.1588, 0.555, 0.7734], ["O", 0.2492, 0.0286, 0.6921], ["O", 0.6858, 0.8795, 0.961], ["Si", 0.8482, 0.09, 0.7988], ["O", 0.5089, 0.9805, 0.961], ["Hf", 0.7641, 0.5842, 0.8017], ["O", 0.4, 0.1211, 0.8481], ["O", 0.6391, 0.9937, 0.9133], ["O", 0.9802, 0.6097, 0.8025], ["O", 0.7109, 0.8103, 0.7355], ["N", 0.687, 0.5214, 0.6971], ["O", 0.5942, 0.6223, 0.8113], ["O", 0.5936, 0.9257, 0.6396], ["O", 0.9528, 0.0892, 0.7113], ["Hf", 0.0689, 0.4261, 0.9194], ["O", 0.9039, 0.3901, 0.6877], ["O", 0.4482, 0.5824, 0.9149], ["O", 0.1513, 0.3789, 0.6449], ["N", 0.9368, 0.0743, 0.7712], ["Hf", 0.6909, 0.4457, 0.7388], ["O", 0.8805, 0.2542, 0.8064], ["N", 0.7901, 0.1619, 0.96], ["O", 0.5129, 0.7755, 0.6904], ["O", 0.9625, 0.9635, 0.9073], ["Si", 0.3761, 0.533, 0.9461], ["O", 0.4541, 0.6851, 0.7643], ["O", 0.7849, 0.8538, 0.6763], ["Hf", 0.6496, 0.7685, 0.776], ["O", 0.8433, 0.3495, 0.6329], ["O", 0.3312, 0.2906, 0.9066], ["Hf", 0.2039, 0.9759, 0.861], ["O", 0.8727, 0.7019, 0.9583], ["O", 0.1575, 0.14, 0.8642], ["O", 0.4888, 0.2966, 0.7286], ["O", 0.168, 0.2888, 0.7432], ["Si", 0.2472, 0.8956, 0.6756], ["Hf", 0.3226, 0.2456, 0.7584], ["Hf", 0.2908, 0.5177, 0.7486], ["O", 0.1565, 0.6253, 0.9124], ["O", 0.5146, 0.1606, 0.9103], ["Hf", 0.2777, 0.4709, 0.6766], ["O", 0.461, 0.4556, 0.9604], ["O", 0.9633, 0.4397, 0.9606], ["O", 0.43, 0.5284, 0.7129], ["O", 0.0093, 0.4999, 0.8683], ["Si", 0.2539, 0.2995, 0.8766], ["N", 0.7424, 0.7654, 0.873], ["O", 0.1535, 0.4285, 0.8276], ["Hf", 0.4953, 0.3223, 0.9282], ["O", 0.6659, 0.5764, 0.761], ["N", 0.9542, 0.6803, 0.8906], ["Si", 0.0984, 0.6627, 0.8829], ["O", 0.3315, 0.1823, 0.6472], ["O", 0.3466, 0.6806, 0.6477], ["O", 0.1868, 0.8166, 0.7594], ["O", 0.0447, 0.0373, 0.6635], ["O", 0.3394, 0.4203, 0.7813], ["N", 0.2683, 0.2865, 0.6888], ["Hf", 0.6507, 0.1142, 0.8801], ["Hf", 0.798, 0.4545, 0.8831], ["O", 0.3742, 0.1595, 0.959], ["Si", 0.5351, 0.9402, 0.8142], ["Hf", 0.1888, 0.7542, 0.7984], ["Hf", 0.6367, 0.6999, 0.7019], ["O", 0.8661, 0.7871, 0.7888], ["O", 0.7862, 0.574, 0.8459], ["Hf", 0.944, 0.4303, 0.7776], ["O", 0.629, 0.4647, 0.8988], ["N", 0.9309, 0.5361, 0.7355], ["Hf", 0.0534, 0.7524, 0.7282], ["O", 0.4075, 0.9317, 0.6703], ["O", 0.0447, 0.0045, 0.9624], ["Si", 0.987, 0.4305, 0.7177], ["O", 0.2068, 0.4172, 0.9475], ["O", 0.6777, 0.3417, 0.9595], ["N", 0.3833, 0.4199, 0.8547], ["O", 0.8886, 0.6367, 0.6442], ["Si", 0.3836, 0.791, 0.8519], ["O", 0.1596, 0.4981, 0.7104], ["O", 0.6117, 0.3392, 0.651], ["Si", 0.932, 0.957, 0.6917], ["Hf", 0.5419, 0.5941, 0.8785], ["Si", 0.3855, 0.095, 0.813], ["Hf", 0.4834, 0.3637, 0.6819], ["Si", 0.2117, 0.1322, 0.6726], ["O", 0.4688, 0.5022, 0.6535], ["Hf", 0.803, 0.4693, 0.667], ["O", 0.9415, 0.0699, 0.8253], ["O", 0.189, 0.8556, 0.9596], ["O", 0.167, 0.8705, 0.6458], ["Si", 0.8063, 0.316, 0.9483], ["O", 0.1257, 0.34, 0.8855], ["O", 0.7464, 0.4099, 0.7811], ["Hf", 0.3621, 0.524, 0.8203], ["O", 0.4124, 0.2288, 0.7942], ["O", 0.1679, 0.0612, 0.7655], ["N", 0.2297, 0.7811, 0.8621], ["O", 0.8445, 0.1334, 0.8706], ["Hf", 0.8987, 0.9787, 0.8697], ["O", 0.2113, 0.9496, 0.9065], ["O", 0.4185, 0.6688, 0.8609], ["N", 0.9386, 0.3012, 0.7427], ["Hf", 0.9746, 0.3201, 0.8486], ["O", 0.9719, 0.8588, 0.7112], ["O", 0.4985, 0.0535, 0.8003], ["Si", 0.4685, 0.8286, 0.6628]]}, "structure_after_r2scan": {"lattice_angstrom": [[9.567, 5.524, 0.0], [-9.567, 5.524, 0.0], [0.0, 0.0, 46.128]], "sites_fractional": [["Ga", 0.9795, 0.487, 0.6067], ["Ga", 0.1626, 0.8323, 0.6087], ["Ga", 0.9995, 0.0041, 0.6078], ["Ga", 0.1641, 0.3385, 0.6075], ["Ga", 0.325, 0.6605, 0.6078], ["Ga", 0.336, 0.1679, 0.6075], ["Ga", 0.4952, 0.5004, 0.6117], ["Ga", 0.6585, 0.8438, 0.6094], ["Ga", 0.5017, 0.9903, 0.6059], ["Ga", 0.6658, 0.3337, 0.6106], ["Ga", 0.8358, 0.6672, 0.6087], ["Ga", 0.8341, 0.1918, 0.6091], ["N", 0.1552, 0.66, 0.5961], ["N", 0.3353, 0.9981, 0.5949], ["N", 0.1653, 0.1681, 0.5954], ["N", 0.3345, 0.5008, 0.594], ["N", 0.4888, 0.823, 0.5913], ["N", 0.4997, 0.3379, 0.5951], ["N", 0.666, 0.6745, 0.5985], ["N", 0.8331, 0.0113, 0.5982], ["N", 0.6576, 0.163, 0.5945], ["N", 0.8221, 0.5008, 0.5916], ["N", 0.9984, 0.8391, 0.5948], ["N", 0.0015, 0.3345, 0.5914], ["Ga", 0.165, 0.6652, 0.5528], ["Ga", 0.334, 0.9999, 0.5522], ["Ga", 0.1667, 0.1674, 0.5523], ["Ga", 0.3345, 0.5005, 0.5522], ["Ga", 0.4983, 0.8317, 0.5505], ["Ga", 0.5013, 0.3353, 0.5529], ["Ga", 0.666, 0.6669, 0.5538], ["Ga", 0.8334, 0.0022, 0.553], ["Ga", 0.6656, 0.1673, 0.552], ["Ga", 0.8315, 0.4995, 0.5511], ["Ga", 0.9994, 0.8335, 0.5521], ["Ga", 0.0005, 0.3335, 0.5507], ["N", 0.0, 0.5, 0.5381], ["N", 0.1667, 0.8333, 0.5381], ["N", 0.0, 0.0, 0.5381], ["N", 0.1667, 0.3333, 0.5381], ["N", 0.3333, 0.6667, 0.5381], ["N", 0.3333, 0.1667, 0.5381], ["N", 0.5, 0.5, 0.5381], ["N", 0.6667, 0.8333, 0.5381], ["N", 0.5, 0.0, 0.5381], ["N", 0.6667, 0.3333, 0.5381], ["N", 0.8333, 0.6667, 0.5381], ["N", 0.8333, 0.1667, 0.5381], ["Ga", 0.0, 0.5, 0.4957], ["Ga", 0.1667, 0.8333, 0.4957], ["Ga", 0.0, 0.0, 0.4957], ["Ga", 0.1667, 0.3333, 0.4957], ["Ga", 0.3333, 0.6667, 0.4957], ["Ga", 0.3333, 0.1667, 0.4957], ["Ga", 0.5, 0.5, 0.4957], ["Ga", 0.6667, 0.8333, 0.4957], ["Ga", 0.5, 0.0, 0.4957], ["Ga", 0.6667, 0.3333, 0.4957], ["Ga", 0.8333, 0.6667, 0.4957], ["Ga", 0.8333, 0.1667, 0.4957], ["N", 0.1667, 0.6667, 0.4818], ["N", 0.3333, 1.0, 0.4818], ["N", 0.1667, 0.1667, 0.4818], ["N", 0.3333, 0.5, 0.4818], ["N", 0.5, 0.8333, 0.4818], ["N", 0.5, 0.3333, 0.4818], ["N", 0.6667, 0.6667, 0.4818], ["N", 0.8333, 1.0, 0.4818], ["N", 0.6667, 0.1667, 0.4818], ["N", 0.8333, 0.5, 0.4818], ["N", 0.0, 0.8333, 0.4818], ["N", 1.0, 0.3333, 0.4818], ["Ga", 0.1667, 0.6667, 0.4393], ["Ga", 0.3333, 1.0, 0.4393], ["Ga", 0.1667, 0.1667, 0.4393], ["Ga", 0.3333, 0.5, 0.4393], ["Ga", 0.5, 0.8333, 0.4393], ["Ga", 0.5, 0.3333, 0.4393], ["Ga", 0.6667, 0.6667, 0.4393], ["Ga", 0.8333, 1.0, 0.4393], ["Ga", 0.6667, 0.1667, 0.4393], ["Ga", 0.8333, 0.5, 0.4393], ["Ga", 0.0, 0.8333, 0.4393], ["Ga", 1.0, 0.3333, 0.4393], ["N", 0.0, 0.5, 0.4255], ["N", 0.1667, 0.8333, 0.4255], ["N", 0.0, 0.0, 0.4255], ["N", 0.1667, 0.3333, 0.4255], ["N", 0.3333, 0.6667, 0.4255], ["N", 0.3333, 0.1667, 0.4255], ["N", 0.5, 0.5, 0.4255], ["N", 0.6667, 0.8333, 0.4255], ["N", 0.5, 0.0, 0.4255], ["N", 0.6667, 0.3333, 0.4255], ["N", 0.8333, 0.6667, 0.4255], ["N", 0.8333, 0.1667, 0.4255], ["Ga", 0.0, 0.5, 0.383], ["Ga", 0.1667, 0.8333, 0.383], ["Ga", 0.0, 0.0, 0.383], ["Ga", 0.1667, 0.3333, 0.383], ["Ga", 0.3333, 0.6667, 0.383], ["Ga", 0.3333, 0.1667, 0.383], ["Ga", 0.5, 0.5, 0.383], ["Ga", 0.6667, 0.8333, 0.383], ["Ga", 0.5, 0.0, 0.383], ["Ga", 0.6667, 0.3333, 0.383], ["Ga", 0.8333, 0.6667, 0.383], ["Ga", 0.8333, 0.1667, 0.383], ["N", 0.1667, 0.6667, 0.3692], ["N", 0.3333, 1.0, 0.3692], ["N", 0.1667, 0.1667, 0.3692], ["N", 0.3333, 0.5, 0.3692], ["N", 0.5, 0.8333, 0.3692], ["N", 0.5, 0.3333, 0.3692], ["N", 0.6667, 0.6667, 0.3692], ["N", 0.8333, 1.0, 0.3692], ["N", 0.6667, 0.1667, 0.3692], ["N", 0.8333, 0.5, 0.3692], ["N", 0.0, 0.8333, 0.3692], ["N", 1.0, 0.3333, 0.3692], ["H", 0.3333, 1.0, 0.3471], ["H", 0.1667, 0.1667, 0.3471], ["H", 0.3333, 0.5, 0.3471], ["H", 0.5, 0.8333, 0.3471], ["H", 0.6667, 0.6667, 0.3471], ["H", 0.6667, 0.1667, 0.3471], ["H", 0.8333, 0.5, 0.3471], ["H", 0.0, 0.8333, 0.3471], ["H", 1.0, 0.3333, 0.3471], ["Ga", 0.0, 0.4953, 1.0], ["Ga", 0.1681, 0.8327, 0.9997], ["Ga", 0.0059, 0.9995, 0.9994], ["Ga", 0.1718, 0.3384, 0.9988], ["Ga", 0.342, 0.6686, 0.0013], ["Ga", 0.3367, 0.1637, 0.9993], ["Ga", 0.5026, 0.4967, 0.0016], ["Ga", 0.671, 0.8348, 0.9996], ["Ga", 0.5039, 0.9984, 0.0029], ["Ga", 0.6692, 0.3335, 0.0012], ["Ga", 0.8419, 0.6712, 0.9968], ["Ga", 0.8339, 0.1623, 0.9998], ["N", 0.169, 0.6635, 0.0123], ["N", 0.3357, 0.9986, 0.0142], ["N", 0.1745, 0.1729, 0.0123], ["N", 0.336, 0.4978, 0.0148], ["N", 0.5053, 0.8336, 0.0156], ["N", 0.5023, 0.3305, 0.014], ["N", 0.6706, 0.6661, 0.0121], ["N", 0.8398, 0.0004, 0.0141], ["N", 0.669, 0.1678, 0.0151], ["N", 0.8366, 0.5019, 0.0133], ["N", 0.0045, 0.8328, 0.0146], ["N", 0.0034, 0.3298, 0.0135], ["Ga", 0.1667, 0.6665, 0.0557], ["Ga", 0.3331, 0.9997, 0.0564], ["Ga", 0.1676, 0.1679, 0.0554], ["Ga", 0.3329, 0.499, 0.0566], ["Ga", 0.5011, 0.8333, 0.057], ["Ga", 0.5001, 0.3324, 0.0564], ["Ga", 0.6683, 0.6674, 0.0554], ["Ga", 0.8345, 0.0003, 0.056], ["Ga", 0.6672, 0.1671, 0.0568], ["Ga", 0.834, 0.5014, 0.0558], ["Ga", 0.0001, 0.833, 0.0561], ["Ga", 0.0006, 0.3324, 0.056], ["N", 0.0, 0.5, 0.0702], ["N", 0.1667, 0.8333, 0.0702], ["N", 0.0, 0.0, 0.0702], ["N", 0.1667, 0.3333, 0.0702], ["N", 0.3333, 0.6667, 0.0702], ["N", 0.3333, 0.1667, 0.0702], ["N", 0.5, 0.5, 0.0702], ["N", 0.6667, 0.8333, 0.0702], ["N", 0.5, 0.0, 0.0702], ["N", 0.6667, 0.3333, 0.0702], ["N", 0.8333, 0.6667, 0.0702], ["N", 0.8333, 0.1667, 0.0702], ["Ga", 0.0, 0.5, 0.1126], ["Ga", 0.1667, 0.8333, 0.1126], ["Ga", 0.0, 0.0, 0.1126], ["Ga", 0.1667, 0.3333, 0.1126], ["Ga", 0.3333, 0.6667, 0.1126], ["Ga", 0.3333, 0.1667, 0.1126], ["Ga", 0.5, 0.5, 0.1126], ["Ga", 0.6667, 0.8333, 0.1126], ["Ga", 0.5, 0.0, 0.1126], ["Ga", 0.6667, 0.3333, 0.1126], ["Ga", 0.8333, 0.6667, 0.1126], ["Ga", 0.8333, 0.1667, 0.1126], ["N", 0.1667, 0.6667, 0.1265], ["N", 0.3333, 1.0, 0.1265], ["N", 0.1667, 0.1667, 0.1265], ["N", 0.3333, 0.5, 0.1265], ["N", 0.5, 0.8333, 0.1265], ["N", 0.5, 0.3333, 0.1265], ["N", 0.6667, 0.6667, 0.1265], ["N", 0.8333, 1.0, 0.1265], ["N", 0.6667, 0.1667, 0.1265], ["N", 0.8333, 0.5, 0.1265], ["N", 0.0, 0.8333, 0.1265], ["N", 1.0, 0.3333, 0.1265], ["Ga", 0.1667, 0.6667, 0.1689], ["Ga", 0.3333, 1.0, 0.1689], ["Ga", 0.1667, 0.1667, 0.1689], ["Ga", 0.3333, 0.5, 0.1689], ["Ga", 0.5, 0.8333, 0.1689], ["Ga", 0.5, 0.3333, 0.1689], ["Ga", 0.6667, 0.6667, 0.1689], ["Ga", 0.8333, 1.0, 0.1689], ["Ga", 0.6667, 0.1667, 0.1689], ["Ga", 0.8333, 0.5, 0.1689], ["Ga", 0.0, 0.8333, 0.1689], ["Ga", 1.0, 0.3333, 0.1689], ["N", 0.0, 0.5, 0.1828], ["N", 0.1667, 0.8333, 0.1828], ["N", 0.0, 0.0, 0.1828], ["N", 0.1667, 0.3333, 0.1828], ["N", 0.3333, 0.6667, 0.1828], ["N", 0.3333, 0.1667, 0.1828], ["N", 0.5, 0.5, 0.1828], ["N", 0.6667, 0.8333, 0.1828], ["N", 0.5, 0.0, 0.1828], ["N", 0.6667, 0.3333, 0.1828], ["N", 0.8333, 0.6667, 0.1828], ["N", 0.8333, 0.1667, 0.1828], ["Ga", 0.0, 0.5, 0.2252], ["Ga", 0.1667, 0.8333, 0.2252], ["Ga", 0.0, 0.0, 0.2252], ["Ga", 0.1667, 0.3333, 0.2252], ["Ga", 0.3333, 0.6667, 0.2252], ["Ga", 0.3333, 0.1667, 0.2252], ["Ga", 0.5, 0.5, 0.2252], ["Ga", 0.6667, 0.8333, 0.2252], ["Ga", 0.5, 0.0, 0.2252], ["Ga", 0.6667, 0.3333, 0.2252], ["Ga", 0.8333, 0.6667, 0.2252], ["Ga", 0.8333, 0.1667, 0.2252], ["N", 0.1667, 0.6667, 0.2391], ["N", 0.3333, 1.0, 0.2391], ["N", 0.1667, 0.1667, 0.2391], ["N", 0.3333, 0.5, 0.2391], ["N", 0.5, 0.8333, 0.2391], ["N", 0.5, 0.3333, 0.2391], ["N", 0.6667, 0.6667, 0.2391], ["N", 0.8333, 1.0, 0.2391], ["N", 0.6667, 0.1667, 0.2391], ["N", 0.8333, 0.5, 0.2391], ["N", 0.0, 0.8333, 0.2391], ["N", 1.0, 0.3333, 0.2391], ["H", 0.3333, 1.0, 0.2612], ["H", 0.1667, 0.1667, 0.2612], ["H", 0.3333, 0.5, 0.2612], ["H", 0.5, 0.8333, 0.2612], ["H", 0.6667, 0.6667, 0.2612], ["H", 0.6667, 0.1667, 0.2612], ["H", 0.8333, 0.5, 0.2612], ["H", 0.0, 0.8333, 0.2612], ["H", 1.0, 0.3333, 0.2612], ["Hf", 0.0179, 0.8555, 0.9348], ["Si", 0.8729, 0.7203, 0.864], ["N", 0.5374, 0.9418, 0.8526], ["N", 0.2159, 0.9458, 0.8139], ["Hf", 0.3604, 0.9932, 0.937], ["Si", 0.0016, 0.1784, 0.7422], ["O", 0.7404, 0.2855, 0.8567], ["N", 0.3856, 0.7649, 0.8137], ["O", 0.3906, 0.6612, 0.964], ["Hf", 0.0345, 0.971, 0.7995], ["N", 0.6845, 0.951, 0.7987], ["Si", 0.6626, 0.9962, 0.9481], ["O", 0.1798, 0.7627, 0.6978], ["N", 0.8502, 0.341, 0.9129], ["N", 0.9892, 0.8684, 0.8464], ["O", 0.1644, 0.5483, 0.775], ["O", 0.2547, 0.0304, 0.6919], ["O", 0.6854, 0.875, 0.9611], ["Si", 0.8521, 0.0891, 0.7991], ["O", 0.5104, 0.978, 0.9621], ["Hf", 0.7696, 0.5841, 0.8017], ["O", 0.4007, 0.1064, 0.8498], ["O", 0.6309, 0.9846, 0.914], ["O", 0.9844, 0.6064, 0.8027], ["O", 0.7238, 0.8167, 0.7362], ["N", 0.694, 0.5225, 0.6976], ["O", 0.5979, 0.6175, 0.8108], ["O", 0.5998, 0.9249, 0.6399], ["O", 0.9592, 0.086, 0.7117], ["Hf", 0.0664, 0.409, 0.9212], ["O", 0.9119, 0.3923, 0.6876], ["O", 0.4266, 0.5631, 0.9154], ["O", 0.1521, 0.3853, 0.6444], ["N", 0.9465, 0.0776, 0.7723], ["Hf", 0.6935, 0.4429, 0.7391], ["O", 0.8825, 0.2526, 0.8066], ["N", 0.7917, 0.1588, 0.9596], ["O", 0.52, 0.7797, 0.6912], ["O", 0.9638, 0.9558, 0.9067], ["Si", 0.3728, 0.5252, 0.948], ["O", 0.4614, 0.6807, 0.7611], ["O", 0.7899, 0.8509, 0.6765], ["Hf", 0.6521, 0.7656, 0.7759], ["O", 0.8447, 0.3477, 0.633], ["O", 0.3306, 0.281, 0.9082], ["Hf", 0.201, 0.9655, 0.8617], ["O", 0.8762, 0.6972, 0.9583], ["O", 0.1637, 0.1334, 0.8645], ["O", 0.4914, 0.2966, 0.7294], ["O", 0.1749, 0.2843, 0.7433], ["Si", 0.2526, 0.8957, 0.6762], ["Hf", 0.3257, 0.2389, 0.7598], ["Hf", 0.2903, 0.5116, 0.7496], ["O", 0.152, 0.6026, 0.9109], ["O", 0.516, 0.1566, 0.9112], ["Hf", 0.2794, 0.4707, 0.6765], ["O", 0.4654, 0.4555, 0.9612], ["O", 0.9637, 0.4363, 0.9612], ["O", 0.4403, 0.5227, 0.7095], ["O", 0.0041, 0.4873, 0.8655], ["Si", 0.2575, 0.2903, 0.8778], ["N", 0.7409, 0.7531, 0.874], ["O", 0.1595, 0.4106, 0.8288], ["Hf", 0.4981, 0.3175, 0.9292], ["O", 0.6735, 0.5784, 0.7604], ["N", 0.9584, 0.6724, 0.8899], ["Si", 0.097, 0.6464, 0.8815], ["O", 0.3334, 0.1785, 0.6467], ["O", 0.3537, 0.6836, 0.648], ["O", 0.1944, 0.8114, 0.7604], ["O", 0.0476, 0.034, 0.6629], ["O", 0.345, 0.4171, 0.7817], ["N", 0.2674, 0.2857, 0.6877], ["Hf", 0.6447, 0.1046, 0.8799], ["Hf", 0.7961, 0.4464, 0.8825], ["O", 0.3764, 0.1546, 0.9596], ["Si", 0.538, 0.9334, 0.8145], ["Hf", 0.1931, 0.7509, 0.7996], ["Hf", 0.6433, 0.7026, 0.7032], ["O", 0.8724, 0.786, 0.7884], ["O", 0.7875, 0.5676, 0.8458], ["Hf", 0.9473, 0.4285, 0.7778], ["O", 0.6304, 0.46, 0.9001], ["N", 0.9385, 0.535, 0.736], ["Hf", 0.0607, 0.7523, 0.7295], ["O", 0.4131, 0.9341, 0.6697], ["O", 0.0457, 0.0007, 0.9619], ["Si", 0.9921, 0.4288, 0.7178], ["O", 0.2022, 0.4019, 0.954], ["O", 0.6793, 0.3396, 0.9596], ["N", 0.3906, 0.4112, 0.8563], ["O", 0.8905, 0.6342, 0.6438], ["Si", 0.3859, 0.78, 0.8516], ["O", 0.1655, 0.4971, 0.711], ["O", 0.6159, 0.3431, 0.6513], ["Si", 0.9374, 0.9543, 0.692], ["Hf", 0.5401, 0.5844, 0.8808], ["Si", 0.3867, 0.0874, 0.8144], ["Hf", 0.4854, 0.3688, 0.6829], ["Si", 0.2152, 0.1317, 0.6722], ["O", 0.4691, 0.4996, 0.6522], ["Hf", 0.8071, 0.4701, 0.6677], ["O", 0.9434, 0.0725, 0.8266], ["O", 0.1919, 0.8522, 0.9599], ["O", 0.1685, 0.8632, 0.6467], ["Si", 0.8076, 0.3138, 0.9482], ["O", 0.128, 0.329, 0.8871], ["O", 0.7505, 0.4096, 0.7808], ["Hf", 0.3679, 0.5127, 0.8217], ["O", 0.4127, 0.223, 0.7962], ["O", 0.172, 0.0542, 0.7658], ["N", 0.2299, 0.7675, 0.8614], ["O", 0.8406, 0.1258, 0.8719], ["Hf", 0.8887, 0.9658, 0.8702], ["O", 0.2138, 0.9408, 0.9069], ["O", 0.4215, 0.6585, 0.8609], ["N", 0.9444, 0.2991, 0.7427], ["Hf", 0.9789, 0.3064, 0.8486], ["O", 0.9797, 0.8563, 0.7107], ["O", 0.4998, 0.0467, 0.8011], ["Si", 0.4753, 0.8306, 0.6635]]}, "definitions": "The barrier for holes is the channel's valence edge less the insulator's, and that for electrons is the insulator's conduction edge less the channel's. By our own rule, the glass's valence edge passes over one filled level for every 20 anions, which in oxides usually puts it 0.2 to 0.7 eV under the highest, and with nitrogen can put it further. Its conduction edge passes over up to as many empty levels that are spread over fewer than ten atoms.", "run_times": ["r²SCAN and HSE06 on the channel's crystal (4 atoms): 11 s on 16 vCPUs (Intel Xeon).", "melt, quench and vibrations of the glass with PET-MAD, 6 runs (107 atoms): 1,753 to 2,466 s each on 4 vCPUs (AMD EPYC).", "r²SCAN relaxation of the glass in the DFT code, 6 runs (107 atoms): 233 to 1,098 s each on 16 vCPUs (Intel Xeon).", "levels of the glass in the DFT code, once with HSE06 and twice with dielectric-dependent PBE0, 6 runs (107 atoms): 593 to 858 s each on 16 vCPUs (Intel Xeon).", "melt and quench of the insulator on the channel with PET-MAD, 10 runs (289 atoms): 1,065 to 2,572 s each on 16 vCPUs (AMD EPYC).", "r²SCAN relaxation of the stack in the DFT code, 10 runs (379 atoms): 471 to 1,973 s each on 16 vCPUs (AMD EPYC, Intel Xeon)."]}